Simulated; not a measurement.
{"formula": "LaRu2Ge2", "space_group": "I4/mmm", "property": "vacancy", "of": {"defect": "Ge vacancy", "charge": 0}, "method": {"name": "r²SCAN supercell, relaxed in a fixed cell", "program": "dft", "known_error": "In 25 pure metals the vacancy's energy was 0.3 eV from the measured one on average and up to 1.1 eV off; no alloy or metallic compound was checked, and of magnetic compounds only two oxides, whose O vacancies were 0.3 and 0.9 eV too high."}, "notes": ["Those differ slightly, which adds to the error of any difference between the runs, and can by itself fail a check.", "It is in a supercell of 50 atoms that repeats every 9.6 Å.", "In the compound the chemical potential of Ge is at most its element's, and wherever it is lower, the vacancy costs less by as much."], "values": {"formation_energy_with_its_atom_put_in_its_element_eV": 4.19, "the_same_with_no_atom_moved_eV": 4.63, "element_as": "Ge (space group Fd-3m)", "change_of_net_moment_muB": 0.0}, "structure": {"cell": {"a": 4.309, "c": 10.135}, "sites": [["La", "2a", 0, 0, 0], ["Ru", "4d", 0, 0.5, 0.25], ["Ge", "4e", 0, 0, 0.3625]], "relaxed_in": "r²SCAN", "starting_structure": "a calculated one from the Materials Project"}, "ground_state": {"method": "r²SCAN", "program": "dft", "energy_above_hull_meV_per_atom": 0, "magnetic_order": "none"}, "notes_on_the_results": {"notes": ["Relaxing moves the nearest atoms: 4 Ru by 0.09 to 0.55 Å inwards; 1 Ge by 0.03 Å outwards. The distances that shorten by 0.4 Å or more, to under 3.6 Å, are 2 Ru–Ru from 3.05 to 2.52 Å.", "One La lies 7.0 Å away, about as far as the supercell reaches, yet its bond to one Ge, which is 4.3 Å from the defect, goes from 3.35 to 3.47 Å. So the distortion may be that of the defect and its copies together, and a lone one's may differ. A learned potential (PET-OMat) gave DFT its first guess, and found no other low minimum by pushing the atoms around this vacancy. DFT also started from the undistorted crystal, and that gave the form that counts. The potential also relaxed nearby atoms of other elements into the empty site. Only its lowest result was a further starting structure for DFT, with one Ru moved in from 5.0 Å away, though the nearest Ru lies at 2.4 Å. That gave no clearly lower form. Also relaxed: the same site from its first guess, at the same energy (its largest move is Ru's 0.59 Å and its shortest new contact is Ru–Ru at 2.51 Å); the same site from a starting structure with another element's atom in the empty site, 0.14 eV higher (its largest move is Ru's 5.03 Å and its shortest new contact is Ge–Ru at 2.47 Å)."]}, "run_times": {"this_property": ["The learned potential PET-OMat, relaxations of a supercell with a vacancy (49 atoms, 1 defect position): 34 s on 16 vCPUs (AMD EPYC).", "r²SCAN relaxation in a fixed cell, 3 runs (18 k-points): from 48 s (50 atoms, 5 steps) to 2.5 min (49 atoms, 15 steps) on 16 vCPUs (AMD EPYC), summing to 4.2 min.", "r²SCAN single point, 8 runs: from 24 s (5 atoms, 1,750 k-points) to 9.2 min (49 atoms, 175 k-points) on 16 vCPUs, summing to 21 min.", "r²SCAN single point (5 atoms, 180 k-points): 9 s on 4 vCPUs (AMD EPYC).", "r²SCAN relaxation in a fixed cell, 2 runs (49 atoms, 18 k-points, 5 steps): 76 s and 8.1 min (spin-polarised) on 16 vCPUs (Intel Xeon).", "r²SCAN single point, 2 runs (49 atoms, 18 k-points, spin-polarised): 3.2 min each on 16 vCPUs (Intel Xeon).", "r²SCAN single point (49 atoms, 175 k-points, spin-polarised): 84 min on 32 vCPUs (Intel Xeon).", "Together these used 56 vCPU-hours.", "Its runs, timed or not, include those on the perfect crystal, but not any shared ones behind its element's energy.", "Besides those, the learned potential PET-OMat, relaxations with an atom of another element moved into the empty site: 8 min on 16 vCPUs (AMD EPYC), for 64 vacancies at once."]}}